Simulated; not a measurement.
{"property": "how strain changes a point defect's energies", "host": "B20 CoSi", "formula": "CoSi", "defect": "vanadium on a site of Co", "symbol": "V_Co", "method": "Plane-wave PAW DFT, in a supercell of 128 sites with 4×4×4 k-points, Methfessel–Paxton smearing of 0.2 eV and the defect's own symmetry, at 0 K and without vibrations, dispersion or spin–orbit coupling. It started on that site and was rattled and relaxed, and no other site was searched. PBEsol relaxed the atoms to 0.005 eV/Å without strain, and to 0.01 at each strain of the series. r²SCAN and RPBE each moved the atoms again, without strain. Each method has its own lattice and elastic constants, and its cutoff's middle is 390 eV in PBEsol, 570 eV in r²SCAN and 390 eV in RPBE. Each relaxed cell was searched for lower electronic states of that symmetry. A strained one starts from the unstrained structure and magnetic order, so another form may come lower under strain. Dipoles come from the stress less the perfect supercell's, averaged over the defect's own symmetry.", "known_error": "On about 4×4×4 k-points the main method (PBEsol, or RPBE in Fe, Co and Ni) missed 63 measured volumes of solutes and vacancies in elemental metals by just over 25% of their mean size on average, with every clear sign right, which narrowly fails a mark that was set beforehand. It was worst in iron and for both vacancies that were checked, whose contractions came out about twice the measured ones. No compound was checked. The series' departures from straight lines depend on the k-mesh, and are unsure.", "definitions": "Strain and stress are positive in tension. The conventional cell's a lies along x and its b in the plane of x and y, and tensors are listed as xx, yy, zz, yz, xz and xy. The elastic dipole is minus the formation energy's slope in the strain, with the atoms' chemical potentials fixed. The relaxation volume is that energy's slope in the pressure, where 1 Å³ is 6.24 meV/GPa. It's the crystal's change of volume at a fixed number of sites. An atom's listed neighbours are only its nearest, and may leave out bonds that are over about a tenth longer. Under biaxial strain the crystal is a film on the named plane with a free face, and under uniaxial stress a bar along the named direction with free sides, both by linear elasticity.", "notes": [], "host_crystal": {"space_group": "P2_13", "a_b_c_Å": {"PBEsol": [4.385, 4.385, 4.385], "r²SCAN": [4.382, 4.382, 4.382], "RPBE": [4.458, 4.458, 4.458]}, "volume_per_atom_Å3": {"PBEsol": 10.54, "r²SCAN": 10.52, "RPBE": 11.08}, "bulk_modulus_GPa": {"PBEsol": 241, "r²SCAN": 246, "RPBE": 208}, "elastic_constants_in_PBEsol_GPa": {"C11": 406, "C12": 159, "C44": 131}}, "structure_in_PBEsol": {"point_group_within_0.04_Å": "3", "in_words": "One V has 7 Si at 2.31 to 2.50 Å, and lies on a site of Co, which in the perfect crystal has 7 neighbours at a mean 2.35 Å. The largest moments, in μB, are 0.88 on V.", "nearest_atoms_Å": ["V 0.00 0.00 0.00", "Si -1.33 -1.33 -1.33", "Si 0.08 0.93 -2.20", "Si 0.93 -2.20 0.08", "Si -2.20 0.08 0.93", "Si 2.33 0.10 0.93", "Si 0.10 0.93 2.33", "Si 0.93 2.33 0.10"]}, "change_in_the_cell's_moment_μB": {"PBEsol": 2.4, "r²SCAN": 4.8, "RPBE": 3.2}, "guest's_moment_μB": {"PBEsol": 0.9, "r²SCAN": 1.6, "RPBE": 1.2}, "Bader_charges_and_volumes_in_PBEsol": "V +0.72 e and 9.4 Å³; the perfect host's Co -0.54 e and 11.1 Å³; the perfect host's Si +0.54 e and 10.0 Å³", "elastic_dipole_eV": {"PBEsol": [9.3, 9.3, 9.3, 0.8, 0.8, 0.8], "r²SCAN": [11.6, 11.6, 11.6, 1.3, 1.3, 1.3], "RPBE": [8.8, 8.8, 8.8, 0.8, 0.8, 0.8]}, "relaxation_volume_Å3": {"PBEsol": 6.2, "r²SCAN": 7.6, "RPBE": 6.8}, "slopes_of_the_formation_energy": {"meV_per_%_of_biaxial_strain": {"(0 0 1)": {"PBEsol": -113, "r²SCAN": -144, "RPBE": -106}}, "meV_per_%_of_strain_under_uniaxial_stress": {"[1 0 0]": {"PBEsol": -41, "r²SCAN": -52, "RPBE": -38}}}, "agreement_of_the_methods": "Each of the defect's volumes and slopes has 3 methods. Of the 3 that aren't close to zero, they agree on every sign, and their range is a median 26% of the largest size.", "series_in_PBEsol": {"hydrostatic_pressure": {"volume_change_%": [-1.5, 0.0, 1.5], "pressure_GPa": [3.76, 0.0, -3.48], "defect": {"change_in_formation_energy_meV": [142, 0, -138], "mean_distance_from_V_to_its_7_nearest_Si_Å": [2.416, 2.429, 2.443]}}, "biaxial_strain_on_(0 0 1)": {"strain_%": [-2.0, -1.0, 0.0, 1.0, 2.0], "stress_GPa": [-9.63, -4.6, 0.0, 4.21, 8.05], "volume_change_per_unit_strain": 1.22, "defect": {"change_in_formation_energy_meV": [238, 116, 0, -110, -214], "mean_distance_from_V_to_its_7_nearest_Si_Å": [2.407, 2.418, 2.429, 2.44, 2.451]}}, "uniaxial_stress_along_[1 0 0]": {"strain_%": [-1.0, 0.0, 1.0], "stress_GPa": [-3.31, 0.0, 3.02], "volume_change_per_unit_strain": 0.44, "defect": {"change_in_formation_energy_meV": [42, 0, -40], "mean_distance_from_V_to_its_7_nearest_Si_Å": [2.425, 2.429, 2.433]}}}, "run_times": ["PBEsol relaxation, in the DFT code (128 atoms): 69 s on 32 vCPUs (Intel Xeon).", "PBEsol relaxation and search for lower states of the perfect supercell, in the DFT code (128 atoms): 75 s on 32 vCPUs (AMD EPYC).", "PBEsol relaxation and search for lower states, in the DFT code (128 atoms): 264 s on 32 vCPUs (AMD EPYC).", "PBEsol relaxations and searches for lower states under strain of the perfect supercell, in the DFT code, 3 runs (128 atoms): 165 to 366 s each on 32 vCPUs (AMD EPYC).", "PBEsol relaxations and searches for lower states under strain, in the DFT code, 3 runs (128 atoms): 557 to 1,742 s each on 32 vCPUs (AMD EPYC, Intel Xeon).", "r²SCAN relaxation and search for lower states of the perfect supercell, in the DFT code (128 atoms): 139 s on 32 vCPUs (AMD EPYC).", "r²SCAN relaxation and search for lower states, in the DFT code (128 atoms): 1,047 s on 32 vCPUs (Intel Xeon).", "RPBE relaxation and search for lower states of the perfect supercell, in the DFT code (128 atoms): 73 s on 32 vCPUs (AMD EPYC).", "RPBE relaxation and search for lower states, in the DFT code (128 atoms): 285 s on 32 vCPUs (AMD EPYC)."]}